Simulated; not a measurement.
{"formula": "TaMo2", "space_group": "P-3m1", "property": "orbital make-up of the electronic states", "method": {"name": "r²SCAN, with Löwdin's projections of the states", "program": "our DFT code", "known_error": "In our tests on 61 crystals, our DFT code and VASP agreed within 0.05 eV on a centre and 1 point on a share nine times in ten, but another choice of orbitals often changes a share by 10 to 60% of itself, and typically moves a centre by 0.1 eV, or by 0.3 for an early metal's d and 0.7 for a metal's p."}, "notes": ["Our DFT code projects the states on free atoms' orbitals, made orthogonal by Löwdin's method, and our own script averages over energy, so counts and shares are approximate.", "A shell's centre is the mean energy of the middle 80% of its filled states, over all its element's atoms, and its marks are the means around their 10% and 90% points. Its count includes its share of the bonds, so a formally empty shell has one too.", "Energies are from the Fermi level, and states are counted down to −17 eV. A shell may have gaps between its marks, so its centre is a mean and needn't be a level. Weight in a distant band can pull a mark far out, and the centre too.", "Densities of states are of both spins, and are converged to about 5%, except beside narrow peaks and in dips. Those at the Fermi level are averaged over about 0.1 eV, so beside a steep edge they take in its tail.", "The rest of the states lies in shells that aren't named, such as most elements' outer s, or in no orbital, as between the atoms. Most metals' empty p shells aren't projected on, so their neighbours' counts and shares take in part of that weight.", "These states are calculated without spin–orbit coupling, which would split Ta 5d."], "caution": "The crystal's structure or ground state is in some doubt; see the notes after the results.", "values": {"filled_shells": {"Ta 5d": {"electrons_per_atom": 3.9, "centre_eV": -2.31, "lower_mark_eV": -4.2, "upper_mark_eV": -0.7}, "Mo 4d": {"electrons_per_atom": 5.2, "centre_eV": -2.36, "lower_mark_eV": -4.2, "upper_mark_eV": -0.8}}, "states_at_the_fermi_level_per_eV_per_atom": 0.47, "mean_states_per_eV_per_atom_in_ranges_from_the_fermi_level": {"−1.5 to 0 eV": 1.11, "−0.3 to 0 eV": 0.53, "0 to 0.3 eV": 0.43, "0 to 1.5 eV": 0.53}, "shares_at_the_fermi_level_percent": {"Mo 4d": 58, "Ta 5d": 21, "the rest": 20}, "states_at_the_fermi_level_per_eV_per_atom_of_its_element": {"Ta 5d": 0.3, "Mo 4d": 0.42}}, "structure": {"cell": {"a": 4.519, "c": 5.529}, "sites": [["Ta", "2d", "1/3", "2/3", 0.1647], ["Mo", "1a", 0, 0, 0], ["Mo", "1b", 0, 0, 0.5], ["Mo", "2d", "1/3", "2/3", 0.6629]], "relaxed_in": "r²SCAN", "starting_structure": "a calculated one from the Alexandria database"}, "ground_state": {"method": "r²SCAN", "program": "our DFT code", "energy_above_hull_meV_per_atom": 25, "magnetic_order": "none"}, "notes_on_the_results": {"notes": ["Within 1.5 eV of the Fermi level the density of states, per eV and atom and averaged over about 0.1 eV, is highest (1.68) at −1.10 eV. It stays above half of that from −2.78 to −0.48 eV, which reaches beyond those 1.5 eV. Within 1.5 eV of the Fermi level it is lowest (0.33) at +0.80 eV.", "The remaining notes are on the crystal's structure and ground state.", "The crystal lies 25 meV per atom above another structure of this formula, one from OQMD in space group I4/mmm."]}, "run_times": {"this_property": ["Our DFT code, r²SCAN single point with density of states (6 atoms, 567 k-points, 3,468-point k-mesh for the density of states): 23 s on 16 vCPUs (Intel Xeon)."]}}